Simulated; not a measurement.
{"material": "amorphous In₅₂Sn₂₈Zn₂₀ oxide", "nominal_atomic_percent": {"In": 20.47, "O": 60.63, "Sn": 11.02, "Zn": 7.87}, "how_its_cells_were_made": "The learned potential PET-MAD-S 1.6 cooled 6 melts of about 100 atoms (starting temperature 3300 to 4200 K) at 73 to 93 K/ps, with its pressure corrected to DFT's, to 45% of their starting temperature, and then to 300 K in a few ps. VASP, in r²SCAN+rVV10 without spin, then relaxed each glass's atoms and volume at 0 K. Springs kept the hot anions from pairing. So fast a quench leaves more disorder than a real glass has, and the composition may really crystallise or unmix.", "cell": "Number 5 of 6. One cell's values scatter about the glass's.", "atoms_in_the_cell": {"In": 22, "O": 63, "Sn": 11, "Zn": 8}, "structure": {"method": "A learned potential's quench, last relaxed in r²SCAN+rVV10 by our DFT code.", "cubic_cell_side_angstrom": 10.928, "positions_angstrom": {"In": [[4.59, 7.14, 10.49], [1.57, 2.22, 5.71], [7.59, 5.28, 3.9], [7.23, 4.18, 6.69], [7.55, 7.41, 1.44], [10.07, 4.8, 1.98], [6.9, 10.79, 2.14], [10.31, 10.81, 8.86], [4.38, 2.03, 7.45], [2.49, 3.99, 2.61], [2.34, 6.92, 4.88], [3.89, 1.52, 1.15], [8.8, 1.89, 4.2], [10.23, 7.98, 3.36], [4.22, 10.23, 9.41], [6.87, 2.01, 9.79], [9.94, 6.63, 6.53], [4.81, 6.37, 2.74], [7.48, 8.55, 8.64], [7.09, 0.36, 6.83], [1.49, 2.18, 9.89], [1.86, 7.0, 1.26]], "O": [[8.39, 2.27, 6.44], [0.9, 6.59, 10.39], [2.86, 5.71, 6.55], [5.91, 0.57, 8.61], [6.13, 3.94, 4.9], [8.87, 3.73, 3.29], [8.93, 7.02, 8.66], [2.21, 0.22, 5.17], [6.27, 6.98, 4.21], [2.85, 0.54, 10.4], [5.47, 9.66, 3.59], [2.46, 3.03, 0.69], [6.39, 9.04, 6.58], [7.76, 0.81, 0.49], [3.34, 0.27, 7.69], [0.1, 9.71, 4.08], [8.7, 10.13, 7.69], [0.62, 6.48, 7.76], [0.34, 6.99, 4.89], [3.64, 2.93, 5.61], [9.16, 6.05, 0.36], [3.1, 8.66, 0.24], [7.97, 9.06, 2.78], [4.59, 3.38, 2.5], [0.34, 9.17, 9.71], [9.92, 0.95, 2.49], [0.32, 9.54, 7.04], [1.04, 5.48, 2.46], [6.59, 5.48, 1.98], [5.63, 5.98, 6.88], [3.48, 5.38, 3.99], [5.48, 7.94, 1.36], [8.73, 4.35, 8.18], [7.8, 3.57, 10.92], [8.98, 8.28, 5.38], [1.45, 2.43, 3.58], [5.41, 0.99, 5.75], [8.29, 8.61, 10.71], [0.53, 1.36, 7.87], [10.57, 1.09, 5.16], [8.53, 5.43, 5.73], [0.12, 0.69, 10.73], [3.47, 8.66, 5.63], [2.13, 10.55, 2.03], [5.13, 2.77, 10.82], [3.66, 5.75, 1.02], [4.06, 0.9, 3.2], [8.97, 6.49, 2.82], [9.03, 1.69, 9.23], [0.38, 3.83, 9.14], [3.43, 5.69, 9.28], [0.46, 3.79, 6.49], [3.06, 7.85, 2.92], [6.9, 1.66, 3.22], [6.31, 5.92, 9.89], [8.06, 10.74, 4.99], [0.06, 8.26, 1.42], [3.01, 8.67, 8.25], [5.47, 8.53, 9.14], [2.92, 3.18, 8.51], [10.61, 3.29, 0.74], [5.12, 10.66, 0.89], [5.94, 3.32, 8.12]], "Sn": [[4.0, 9.39, 2.01], [9.88, 10.11, 5.7], [10.03, 2.85, 7.79], [0.84, 0.5, 3.34], [2.25, 9.84, 6.76], [10.13, 7.71, 10.53], [5.17, 2.31, 4.13], [8.16, 5.23, 9.81], [9.5, 1.74, 0.63], [1.72, 4.82, 7.93], [7.05, 8.75, 4.66]], "Zn": [[1.62, 7.65, 8.95], [4.79, 7.8, 7.03], [6.17, 3.8, 1.21], [3.65, 4.19, 10.58], [4.4, 4.88, 5.68], [5.09, 5.09, 8.48], [4.17, 10.58, 4.78], [1.42, 10.1, 0.24]]}}, "density": {"method": "The volume that VASP's r²SCAN+rVV10 gave after the learned potential's quench.", "known_error": "It was 4% from the measured density (root mean square) in 45 oxide glasses and dense films.", "g_per_cm3": 6.82}, "thermal_conductivity": {"method": "Calculated by the harmonic theory of Allen and Feldman, in r²SCAN+rVV10 without spin, by our plane-wave PAW DFT code. That relaxed the cell's atoms again at its volume, to 0.003 eV/Å, and found its force constants by perturbation theory, at 500 eV and Γ. They were interpolated to 4×4×4 wavevectors, with the long-ranged forces of the Born charges. A mode's diffusivity sums its couplings to the others by the heat flux, and we gave that sum's delta function a Gaussian's standard deviation of 0.99 meV, which is four spacings of the lower half of the modes. The modes have Bose–Einstein statistics, and the structure is frozen at every temperature. Anharmonicity, the long free paths of sound waves, any electrons' heat and a film's interfaces are left out.", "known_error": "It usually reads low, and it failed its check on films. For about 55 bulk oxide glasses at room temperature, it gave a median 0.8 of the measured value, and 0.65 to 1.1 for eight in ten. About a quarter of those were measured as diffusivities, which we multiplied by our own heat capacities. For 19 oxide and nitride films the median was 0.8 too, but that range was 0.5 to 1.6, and it predicted the changes between one laboratory's films no better than assuming none. In–Zn and In–Ga–Zn oxides read 0.45 to 0.75, and no oxide of Hf or Zr could be checked. Other temperatures are nearly unchecked, and the cold values can be much lower still, as Si₃N₄'s was at 100 K.", "at_300_k_w_per_m_k": 0.83, "along_x_y_and_z_at_300_k_w_per_m_k": [0.845, 0.836, 0.81], "by_temperature_w_per_m_k": {"100 K": 0.462, "150 K": 0.61, "200 K": 0.712, "250 K": 0.782, "300 K": 0.83, "400 K": 0.888, "500 K": 0.918, "600 K": 0.936}}, "dielectric_response": {"method": "Perturbation theory in r²SCAN+rVV10 by our DFT code, on a shifted 2×2×2 mesh, with the ions' part from the harmonic modes at Γ. One soft mode can dominate that part in a cell.", "known_error": "These weren't themselves checked against measurements. In 356 oxide cells both constants were a median 2% above those of a method in VASP, whose static constant erred by about 25% against measured oxides. That one was 1.6 to 1.8 times too high for five of nine films with much La or Zr, and only 0.4 to 0.6 of the four highest measured constants, those of Nb₂O₅, SrTa₂O₆, LaLuO₃ and a bismuth borate.", "electronic_dielectric_constant": 4.53, "static_dielectric_constant": 17.3, "mean_born_charges_e": {"In": 3.34, "O": -2.14, "Sn": 4.01, "Zn": 2.19}}, "run_times": ["r²SCAN+rVV10 relaxation, perturbation theory with a field and Allen–Feldman sums in our DFT code (104 atoms): 693 s on 16 vCPUs (AMD EPYC)."]}